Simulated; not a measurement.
{"formula": "Mg2CdO3", "space_group": "Cc", "property": "shifts of the vibrations at Γ with pressure", "method": {"name": "harmonic modes at Γ, from force constants by perturbation theory in r²SCAN, in cells with 2% less and more volume, with the shape and atoms relaxed", "program": "The DFT code, with our own scripts for the modes and their slopes", "known_error": "In our tests on 14 insulators without moments, half of 62 measured slopes, all under 10 cm⁻¹ per GPa, were met within 0.4, and nine in ten within 1.1."}, "notes": ["A Grüneisen parameter is −d ln ν/d ln V, and a slope is that times the frequency over the bulk modulus, both at zero pressure and 0 K.", "In our tests, two codes' Grüneisen parameters differed by up to 0.15 for lines above 170 cm⁻¹, and mostly by up to 0.4 for those from 90 to 150, and none under 90 was compared. For a line near 90 cm⁻¹ that pressure softens fast, they were −5.9 and −4.4.", "Polar modes are taken at their transverse frequencies.", "The cell's angles change too, so the axes' changes needn't add up to the volume's.", "The remaining notes are on the crystal's structure and ground state.", "The gap of an oxide of Zn, Cd, In or tetravalent Sn in r²SCAN is often half the real one."], "caution": "The crystal's structure or ground state is in some doubt; see the notes after the results.", "structure": {"cell": {"a": 5.773, "b": 10.069, "c": 5.73, "beta": 108.78}, "sites": [["Mg", "4a", 0, 0.0827, 0], ["Mg", "4a", 0.0006, 0.2448, 0.4994], ["Cd", "4a", 0.0028, 0.4135, 0.0071], ["O", "4a", 0.3568, 0.0992, 0.1043], ["O", "4a", 0.362, 0.2666, 0.6335], ["O", "4a", 0.4041, 0.4187, 0.1359]], "relaxed_in": "r²SCAN", "starting_structure": "a calculated one from the Alexandria database"}, "values": {"highest_mode_slope_cm-1_per_GPa": 8.1, "highest_mode_gruneisen_parameter": 1.7, "least_gruneisen_parameter_of_modes_from_50_cm-1": -1.3, "modes": [{"frequency_cm-1": 80, "symmetry": "A″", "allowed_in": "Raman and infrared", "gruneisen_parameter": -1.3, "slope_cm-1_per_GPa": -0.9, "kinetic_energy_and_motion": "Cd 83%"}, {"frequency_cm-1": 87, "symmetry": "A′", "allowed_in": "Raman and infrared", "gruneisen_parameter": -0.9, "slope_cm-1_per_GPa": -0.7, "kinetic_energy_and_motion": "Cd 77%"}, {"frequency_cm-1": 102, "symmetry": "A″", "allowed_in": "Raman and infrared", "gruneisen_parameter": -0.8, "slope_cm-1_per_GPa": -0.7, "kinetic_energy_and_motion": "Cd 83%"}, {"frequency_cm-1": 132, "symmetry": "A′", "allowed_in": "Raman and infrared", "gruneisen_parameter": -0.3, "slope_cm-1_per_GPa": -0.4, "kinetic_energy_and_motion": "Cd 39%, Mg 36%, O 24%"}, {"frequency_cm-1": 172, "symmetry": "A′", "allowed_in": "Raman and infrared", "gruneisen_parameter": 0.08, "slope_cm-1_per_GPa": 0.1, "kinetic_energy_and_motion": "Mg 42%, Cd 32%, O 26%"}, {"frequency_cm-1": 179, "symmetry": "A″", "allowed_in": "Raman and infrared", "gruneisen_parameter": 0.25, "slope_cm-1_per_GPa": 0.4, "kinetic_energy_and_motion": "Mg 39%, Cd 36%, O 25%"}, {"frequency_cm-1": 203, "symmetry": "A″", "allowed_in": "Raman and infrared", "gruneisen_parameter": -0.09, "slope_cm-1_per_GPa": -0.2, "kinetic_energy_and_motion": "Mg 56%, O 29%"}, {"frequency_cm-1": 228, "symmetry": "A′", "allowed_in": "Raman and infrared", "gruneisen_parameter": 0.12, "slope_cm-1_per_GPa": 0.2, "kinetic_energy_and_motion": "Mg 54%, O 31%, Cd 15%"}, {"frequency_cm-1": 265, "symmetry": "A′", "allowed_in": "Raman and infrared", "gruneisen_parameter": 0.2, "slope_cm-1_per_GPa": 0.5, "kinetic_energy_and_motion": "Mg 57%, O 32%"}, {"frequency_cm-1": 268, "symmetry": "A″", "allowed_in": "Raman and infrared", "gruneisen_parameter": 0.13, "slope_cm-1_per_GPa": 0.3, "kinetic_energy_and_motion": "Mg 60%, O 33%"}, {"frequency_cm-1": 336, "symmetry": "A′", "allowed_in": "Raman and infrared", "gruneisen_parameter": 0.83, "slope_cm-1_per_GPa": 2.4, "kinetic_energy_and_motion": "Mg 58%, O 35%"}, {"frequency_cm-1": 350, "symmetry": "A″", "allowed_in": "Raman and infrared", "gruneisen_parameter": 0.73, "slope_cm-1_per_GPa": 2.2, "kinetic_energy_and_motion": "Mg 55%, O 34%"}, {"frequency_cm-1": 362, "symmetry": "A′", "allowed_in": "Raman and infrared", "gruneisen_parameter": 0.96, "slope_cm-1_per_GPa": 3.0, "kinetic_energy_and_motion": "Mg 70%, O 25%"}, {"frequency_cm-1": 367, "symmetry": "A″", "allowed_in": "Raman and infrared", "gruneisen_parameter": 1.06, "slope_cm-1_per_GPa": 3.3, "kinetic_energy_and_motion": "Mg 58%, O 36%"}, {"frequency_cm-1": 389, "symmetry": "A′", "allowed_in": "Raman and infrared", "gruneisen_parameter": 1.09, "slope_cm-1_per_GPa": 3.6, "kinetic_energy_and_motion": "O 85%"}, {"frequency_cm-1": 404, "symmetry": "A″", "allowed_in": "Raman and infrared", "gruneisen_parameter": 0.91, "slope_cm-1_per_GPa": 3.1, "kinetic_energy_and_motion": "O 56%, Mg 40%"}, {"frequency_cm-1": 435, "symmetry": "A″", "allowed_in": "Raman and infrared", "gruneisen_parameter": 1.39, "slope_cm-1_per_GPa": 5.1, "kinetic_energy_and_motion": "O 67%, Mg 31%"}, {"frequency_cm-1": 438, "symmetry": "A″", "allowed_in": "Raman and infrared", "gruneisen_parameter": 1.24, "slope_cm-1_per_GPa": 4.6, "kinetic_energy_and_motion": "Mg 62%, O 37%"}, {"frequency_cm-1": 441, "symmetry": "A′", "allowed_in": "Raman and infrared", "gruneisen_parameter": 1.26, "slope_cm-1_per_GPa": 4.7, "kinetic_energy_and_motion": "O 76%, Mg 23%"}, {"frequency_cm-1": 455, "symmetry": "A′", "allowed_in": "Raman and infrared", "gruneisen_parameter": 1.23, "slope_cm-1_per_GPa": 4.7, "kinetic_energy_and_motion": "O 74%, Mg 25%"}, {"frequency_cm-1": 460, "symmetry": "A″", "allowed_in": "Raman and infrared", "gruneisen_parameter": 1.39, "slope_cm-1_per_GPa": 5.4, "kinetic_energy_and_motion": "O 69%, Mg 30%"}, {"frequency_cm-1": 492, "symmetry": "A″", "allowed_in": "Raman and infrared", "gruneisen_parameter": 1.48, "slope_cm-1_per_GPa": 6.2, "kinetic_energy_and_motion": "O 71%, Mg 29%; stretches Mg–O"}, {"frequency_cm-1": 495, "symmetry": "A′", "allowed_in": "Raman and infrared", "gruneisen_parameter": 1.79, "slope_cm-1_per_GPa": 7.5, "kinetic_energy_and_motion": "O 64%, Mg 36%; stretches Mg–O"}, {"frequency_cm-1": 497, "symmetry": "A″", "allowed_in": "Raman and infrared", "gruneisen_parameter": 1.7, "slope_cm-1_per_GPa": 7.2, "kinetic_energy_and_motion": "O 79%, Mg 21%; stretches Mg–O"}, {"frequency_cm-1": 501, "symmetry": "A′", "allowed_in": "Raman and infrared", "gruneisen_parameter": 1.75, "slope_cm-1_per_GPa": 7.4, "kinetic_energy_and_motion": "O 75%, Mg 25%; stretches Mg–O"}, {"frequency_cm-1": 514, "symmetry": "A′", "allowed_in": "Raman and infrared", "gruneisen_parameter": 1.7, "slope_cm-1_per_GPa": 7.4, "kinetic_energy_and_motion": "O 72%, Mg 28%; stretches Mg–O"}, {"frequency_cm-1": 521, "symmetry": "A″", "allowed_in": "Raman and infrared", "gruneisen_parameter": 1.56, "slope_cm-1_per_GPa": 6.9, "kinetic_energy_and_motion": "O 85%; stretches Mg–O"}, {"frequency_cm-1": 522, "symmetry": "A′", "allowed_in": "Raman and infrared", "gruneisen_parameter": 1.84, "slope_cm-1_per_GPa": 8.2, "kinetic_energy_and_motion": "O 72%, Mg 28%; stretches Mg–O"}, {"frequency_cm-1": 525, "symmetry": "A″", "allowed_in": "Raman and infrared", "gruneisen_parameter": 1.75, "slope_cm-1_per_GPa": 7.8, "kinetic_energy_and_motion": "O 79%, Mg 21%; stretches Mg–O"}, {"frequency_cm-1": 529, "symmetry": "A′", "allowed_in": "Raman and infrared", "gruneisen_parameter": 1.82, "slope_cm-1_per_GPa": 8.2, "kinetic_energy_and_motion": "O 76%, Mg 24%; stretches Mg–O"}, {"frequency_cm-1": 531, "symmetry": "A″", "allowed_in": "Raman and infrared", "gruneisen_parameter": 1.65, "slope_cm-1_per_GPa": 7.4, "kinetic_energy_and_motion": "O 83%, Mg 17%; stretches Mg–O"}, {"frequency_cm-1": 557, "symmetry": "A″", "allowed_in": "Raman and infrared", "gruneisen_parameter": 1.72, "slope_cm-1_per_GPa": 8.1, "kinetic_energy_and_motion": "O 71%, Mg 29%; stretches Mg–O"}, {"frequency_cm-1": 558, "symmetry": "A′", "allowed_in": "Raman and infrared", "gruneisen_parameter": 1.7, "slope_cm-1_per_GPa": 8.1, "kinetic_energy_and_motion": "O 72%, Mg 28%; stretches Mg–O"}], "bulk_modulus_GPa": 118, "percent_change_of_axes_for_1_percent_of_volume": {"a": 0.34, "b": 0.31, "c": 0.38}}, "ground_state": {"method": "r²SCAN", "program": "dft", "energy_above_hull_meV_per_atom": 126, "magnetic_order": "none"}, "notes_on_the_results": {"notes": ["A separate calculation of its harmonic spectrum, by frozen waves, found no imaginary mode at its own wavevectors.", "The remaining notes are on the crystal's structure and ground state.", "Another structure of this formula, one from OQMD in space group P-3m1, lies 72 meV per atom below the crystal."]}, "run_times": {"this_property": ["r²SCAN relaxation in a fixed cell, 7 runs (12 atoms, 294 k-points): from 14 s (2 steps) to 34 s (4 steps) on 16 vCPUs (AMD EPYC), summing to 2.7 min.", "r²SCAN DFPT Γ-point phonons with their ground state, 3 runs (12 atoms, 96 k-points): 32 to 67 s each on 16 vCPUs (Intel Xeon), summing to 2.3 min.", "Together these used 79 vCPU-minutes."]}}